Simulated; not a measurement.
{"formula": "NaFeZr2F11", "space_group": "C2/m", "property": "band gap and magnetic moments under pressure", "method": {"name": "r²SCAN+U (U = 2.5 eV on Fe), from cells of slightly less and more volume with the shape and atoms relaxed, at 0 K", "program": "dft", "known_error": "In our tests of r²SCAN on nine mostly stiff crystals without moments, the gap's dE/d ln V was on average 1.0 eV from the measured one and its dE/dP 7 meV per GPa, though a soft crystal's error per GPa can be many times that, and those tests say nothing of a magnet's slopes."}, "notes": ["The remaining notes are on the crystal's structure and ground state.", "In our tests on five chlorides and bromides, the gap in r²SCAN with a U was up to 1.5 eV too narrow. We have tested no fluoride, whose gap may be several eV too narrow.", "r²SCAN+U can choose the wrong magnetic order, or give one to a crystal that really has none."], "caution": "Some of these results are doubtful; see the notes after them.", "structure": {"cell": {"a": 9.152, "b": 6.764, "c": 7.823, "beta": 116.49}, "sites": [["Na", "2a", 0, 0, 0], ["Fe", "2c", 0, 0, 0.5], ["Zr", "4i", 0.4948, 0, 0.7654], ["F", "2d", 0, 0.5, 0.5], ["F", "4g", 0, 0.3294, 0], ["F", "4i", 0.2457, 0, 0.6514], ["F", "4i", 0.267, 0, 0.1068], ["F", "8j", 0.0188, 0.2078, 0.3094]], "relaxed_in": "r²SCAN+U (U = 2.5 eV on Fe)", "starting_structure": "a measured one from the Crystallography Open Database"}, "values": {"gap_slope_with_pressure_meV_per_GPa": null, "gap_slope_with_log_volume_eV": null, "least_direct_gap_slope_with_log_volume_eV": null, "log_moment_slope_with_log_volume": null, "hydrostatic_bulk_modulus_GPa": null}, "ground_state": {"method": "r²SCAN+U", "program": "dft", "energy_above_hull_meV_per_atom": 3, "band_gap_eV": 3.1, "magnetic_order": "antiferromagnetic", "kind_of_order_is_decided_in_this_method": false}, "notes_on_the_results": {"notes": ["Under pressure the cell's shape doesn't follow smoothly, so the numbers that follow may be far off, and don't count as results. With 2% less and more volume (steps of 0.02 in ln V), and the shape and atoms relaxed, in the same magnetic order, the pressure changes by +0.55 and −1.50 GPa, which is a bulk modulus of 51.1 GPa. Each 1% of volume changes a by 0.33%, b by 0.44% and c by 0.17%, and the angles too. The r²SCAN+U gap changes by −19 meV when squeezed and by +57 meV when stretched. Those make no single slope. The squeezed side alone gives a dE/d ln V of 0.97 eV and the stretched side 2.85, and neither counts as a result. The least direct gap changes by −20 meV when squeezed and by +57 meV when stretched. Those make no single slope. The squeezed side alone gives a dE/d ln V of 0.99 eV and the stretched side 2.86, and neither counts as a result. The integral of the spin density's size, which is 0.27 μB per atom, changes by 0.00% when squeezed and by −0.01% when stretched, so d ln m/d ln V is 0.00.", "Its elastic constants didn't settle whether the structure is mechanically stable, and these results are for it with its symmetry kept.", "The remaining notes are on the crystal's structure and ground state.", "The magnetic order is undecided, since the lowest states are too close to rank with confidence.", "The gap depends on the order: in r²SCAN+U and on the same k-points, another state, with a net moment of 4.0 μB per formula unit, has a gap that is 0.05 eV narrower."]}, "run_times": {"this_property": ["r²SCAN+U relaxation in a fixed cell, 11 runs (30 atoms, 96 k-points, spin-polarised): from 75 s (3 steps) to 8.2 min (5 steps) on 16 vCPUs, summing to 30 min.", "r²SCAN+U single point with band energies, 3 runs (30 atoms, 96 k-points, spin-polarised): from 45 s (bands at 44 k-points) to 65 s (bands at 45 k-points) on 16 vCPUs (AMD EPYC), summing to 2.7 min.", "Together these used 8.7 vCPU-hours."]}}